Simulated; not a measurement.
{"formula": "Pa3Pu2O9", "space_group": "I-4m2", "property": "magnetic ground state among collinear orders", "method": {"name": "r²SCAN+U (U = 1 eV on Pu)", "program": "dft", "known_error": "Our tests don't give its error for the magnetic order of a compound of Np or Pu, and it can choose the wrong order, or give one to a crystal that really has none."}, "notes": ["The moments are spins alone, and a site's is that within a sphere whose radius is about 0.4 of its atom's shortest bond.", "A label such as Pa1 counts that element's sites, in the structure's order.", "The values with spin–orbit coupling rest on a further run, with no atom moved and the spins started along c. All the others leave it out. A small change in an actinide's spin doesn't show that the coupling matters little.", "The polarisation is averaged over about 0.1 eV.", "Few compounds of Pa have been made, so a missing competing phase is likelier than usual.", "A partly filled 5f shell has several states in r²SCAN, and a calculation can end in one that is up to 0.1 eV per atom above the lowest, with another gap and another ranking of the magnetic orders.", "The moments on protactinium and plutonium are the spins alone, without the orbital moment, which opposes the spin and is usually as large or larger. The real moments on protactinium and plutonium, and their order, may be quite different, or they may vanish. With five 5f electrons plutonium's real moment is about 1 μB at most, and with six it is zero, so a larger spin here doesn't mean a larger real moment."], "caution": "Some of these results are doubtful; see the notes after them.", "structure": {"cell": {"a": 3.851, "c": 27.541}, "sites": [["Pa", "2a", 0, 0, 0], ["Pa", "4e", 0, 0, 0.399], ["Pu", "4e", 0, 0, 0.199], ["O", "2c", 0, 0.5, 0.25], ["O", "4f", 0, 0.5, 0.0481], ["O", "4f", 0, 0.5, 0.1441], ["O", "4f", 0, 0.5, 0.5501], ["O", "4f", 0, 0.5, 0.6481]], "relaxed_in": "r²SCAN+U (U = 1 eV on Pu)", "starting_structure": "a calculated one from the Alexandria database"}, "values": {"magnetic_order": "ferromagnetic", "kind_of_order_is_decided_in_this_method": true, "net_moment_μB_per_formula_unit": 13.0, "magnetisation_T": 0.74, "site_moments_μB": {"Pa1": 0.61, "Pa2": 0.47, "Pu": 4.53, "O1": -0.03}, "spin_polarisation_at_fermi_level_percent": 97, "whole_band_gap_of_the_insulating_spin_eV": 4.21, "with_spin_orbit": {"sizes_of_spin_moments_μB": {"Pa": 0.28, "Pu": 4.34}, "net_spin_moment_μB_per_formula_unit": 11.71}, "without_it_on_the_same_k_points": {"sizes_of_spin_moments_μB": {"Pa": {"from": 0.47, "to": 0.6}, "Pu": 4.53}, "net_spin_moment_μB_per_formula_unit": 13.0}, "list_of_orders": [{"order": "parallel spins", "energy_meV_per_magnetic_atom": 0}, {"order": "spins opposed in none of the Pa2–Pu pairs at 3.83 Å, none of the Pa1–Pa2 pairs at 3.89 Å and half of the Pa1–Pu pairs at 5.48 Å (0.5 μB on only 2/3 of the Pa)", "energy_meV_per_magnetic_atom": 5.4}, {"order": "spins opposed in none of the Pa2–Pu pairs at 3.83 Å, half of the Pa1–Pa2 pairs at 3.89 Å and half of the Pa1–Pu pairs at 5.48 Å (0.3 to 0.5 μB on Pa)", "energy_meV_per_magnetic_atom": 5.4}]}, "ground_state": {"method": "r²SCAN+U", "program": "dft", "energy_above_hull_meV_per_atom": 28}, "notes_on_the_results": {"notes": ["By their coarse meshes of k-points, the list's energies can be several meV off.", "The lowest calculated mixture of competing phases rests on the fitted energy of Pu, with which that metal's compounds can be off by 1 eV for each of its atoms. Alloys and other metal-rich compounds of Pu are left out in r²SCAN+U, and one of them might lower the mixture.", "This is the lowest state found from 30 collinear starts. The list's distances and energies, per Pa or Pu atom, are from rougher runs with fewer k-points, on the structure relaxed from parallel spins. With the two compared states relaxed and with the full k-points, the best other state (spins opposed in none of the Pa2–Pu pairs at 3.83 Å, half of Pa1–Pa2 at 3.89 Å and half of Pa1–Pu at 5.48 Å) lies 5.0 meV per Pa or Pu atom higher. The list leaves out further states, from +22 up.", "An order of the f orbitals shifts atoms by up to 0.01 Å, which is averaged out in the structure that is given.", "The electrons with a U may settle in several states, and this is the lowest that a search found in this cell. The orbitals with a U have less symmetry than the starting structure, and the atoms were free to follow.", "It is a half-metal, with its gap in the minority spin. r²SCAN puts the filled 5f levels of protactinium too high and the empty ones too low, which can close a gap, and then makes its magnetic order and spin polarisation unreliable. Such salts are usually insulators, so the real crystal may well have a gap.", "Spin–orbit coupling takes the ground state's density of states at the Fermi level from 0.28 to 0.60 per eV per atom. So large a change may come from a sharp peak, and is then unreliable."]}}